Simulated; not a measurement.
{"formula": "Al2O3", "crystal": "Al2O3", "space_group": "R-3c", "property": "how much a point defect lowers the lattice thermal conductivity", "of": {"defect": "Sn on Al's site", "site": "12c (0, 0, 0.1482)", "charge": 1, "unpaired_electrons": 0, "guest's_distance_from_that_site_in_r²SCAN_Å": 0.06, "masses_amu": {"Sn": 118.7, "Al": 27.0}, "1e20_per_cm3_as_percent_of_the_atoms": 0.085}, "series": ["Defects on Al's site in Al2O3, at a charge of +1, as scatterers of heat", "Sn on Al's site in Al2O3, at each charge, as a scatterer of heat", "Sn on Al's site in different crystals, at a charge of +1, as a scatterer of heat"], "method": {"programs": "VASP 6.6.1 for the forces, phono3py 4.13 for three-phonon scattering and the Boltzmann equation, FourPhonon 1.3 for four-phonon scattering, and our own scripts for the sum over the three lowest branches, isotope scattering (by Tamura's formula), relaxations, force constants and T-matrix", "steps": ["The defect's spin and starting structure were taken from a separate search of ours in VASP, among several structures. By that search's energies in r²SCAN, set against HSE06's band edges, this is its stable charge for Fermi levels from 0 to 5.9 eV above the valence-band top, in a gap of 8.11 eV.", "It was relaxed in r²SCAN in supercells of 80 and 160 sites, and from r²SCAN's structure in HSE06 and in PBEsol in 80, each at that method's own lattice constants, in a uniform background charge. Its distances and stretching constants are given for the large supercell in r²SCAN, and for the small one in the other two.", "In each of those, force constants were calculated for the guest and its first neighbours, and for any far-moved or spin-bearing atoms and their neighbours, by moves of ±0.02 Å, with symmetry used for equivalent atoms. In r²SCAN's small supercell that was done for the nearest 11 atoms, out to about the second neighbours, and every method takes the outer ones' part from there. HSE06 and PBEsol take the change from the small supercell to the large one from r²SCAN. Further out, to about 8 Å, the change in the force constants comes from the defect's strain and the pure crystal's third-order constants.", "Each phonon's rate of scattering is the T-matrix's, which holds to all orders for one defect in an endless crystal (after Mingo and others, 2010). It's averaged over the defect's orientations, multiplied by the concentration, and added to the phonon's other rates. A rate that is given for a frequency is a weighted mean over the phonons within about 12% of it, each scaled to it as the fourth power (or within about 20% and as the square, for the pure crystal's). So near a sharp resonance it can be far from the rate at that very frequency. Mass and bonds interfere, so their separate parts don't add up to the whole. A resonance here is a frequency at which one scattering channel's phase shift rises through an odd multiple of π/2, where that channel scatters as strongly as it can. It may be sharp or very broad, and is counted only if the shift goes on by at least 0.1π before it falls back. The shifts are found with the crystal's spectrum smoothed over about 0.2% of its highest frequency, so a resonance that needs a sharper feature of that spectrum, such as a flat band's edge, isn't counted. In 200 tests on coarser grids of frequencies and wavevectors, 96% gave the same result within 3%. In the others the lowest resonance moved by up to 60%, or was found on only one grid.", "The pure crystal was relaxed in each method, at 0 K and with no thermal expansion. HSE06's was relaxed in r²SCAN with the hybrid's change in the forces and stress added, as found in a supercell of 80 atoms.", "Its harmonic force constants come from moving each atom by ±0.02 Å, in r²SCAN in a supercell of 160 atoms. HSE06's and PBEsol's are those, plus the method's own difference from r²SCAN in 80 atoms. Each supercell has one k-point, away from Γ, and a cutoff of 420 eV. The dipoles' long-range part has VASP's Born charges in PBEsol, and the electronic permittivity in r²SCAN from our DFT code. It's multiplied by 1.01 in HSE06 and 0.92 in PBEsol, as fitted to their distant force constants.", "Its third- and fourth-order constants were fitted to the forces in small, randomly shaken supercells, in r²SCAN and in PBEsol. HSE06 has no fit of its own. It takes r²SCAN's, with the third order multiplied by 0.99, the ratio of the two methods' cubic forces in one shaken supercell.", "The conductivity is the lattice's alone, with three-phonon, four-phonon and natural isotope scattering, and is a mean over directions unless one is named. Relaxation times were summed over a mesh of 2,535 wavevectors, except in the three lowest branches, which our own script summed over 6,000 distinct ones that crowd towards Γ. There the three- and four-phonon rates are interpolated, with the three-phonon ones near Γ calculated on meshes two and four times as fine. For longer waves than were calculated, both are taken to fall as the square of the frequency. What the full solution of the Boltzmann equation adds to the relaxation times' result was taken from a mesh of 441 wavevectors, and the tunnelling between branches was added."], "known_error": "This method missed our pass mark against measurements at 300 K. For 11 impurities that give few free carriers, r²SCAN's added thermal resistivity is typically off by a factor of 1.6, either way, where the mark was 1.5. The worst three are off by 2.5 to 3, and the conductivity itself typically by 22%. Of 21 pairs of their samples that differ clearly, 15 are in the right order. A twelfth impurity gave no result. No oxide is in that check. It's much worse for dopants that give free carriers. For five in Si, 3C-SiC and GaN, the measured added resistivity is typically four times r²SCAN's, and can be far more, probably because the carriers' own scattering is left out. So these values aren't those of a crystal with that many free carriers. The change in the force constants is cut off beyond the nearest atoms, in every method alike. Against r²SCAN's own forces for a frozen sound wave, on ten dopants, that put the bonds' part of the scattering off by about 10% in the middle of the acoustic band, and by a typical factor of 1.5 (2.7 at worst) at the lowest frequencies tested, either way. Against published calculations of 12 defects, r²SCAN's added resistivity is within 40% for nine. For three shallow dopants it's about two to four times smaller than theirs, which we haven't explained."}, "results": {"r²SCAN": {"mean_conductivity_at_300_K_without_free_carriers_W_per_m_K": {"pure": 38.8, "1e17 per cm³": 38.8, "1e18 per cm³": 38.6, "1e19 per cm³": 37.0, "1e20 per cm³": 28.9, "1e21 per cm³": 14.8}, "defects_per_cm3_that_lower_it_by": {"a tenth": 2.5e+19, "half": 4.6e+20}, "with_1e20_defects_per_cm3": {"fall_at_300_K_percent": 25, "added_thermal_resistivity_at_300_K_m_K_per_kW": 8.8, "conductivity_at_300_K_with_part_of_the_scattering_W_per_m_K": {"the change of mass alone": 29.8, "the change of the bonds alone": 36.0}, "other_conductivities_W_per_m_K": {"across c, at 300 K": {"pure": 38.9, "with_defects": 29.3}, "along c, at 300 K": {"pure": 38.7, "with_defects": 28.2}, "at 200 K": {"pure": 76.0, "with_defects": 47.2}, "at 400 K": {"pure": 26.5, "with_defects": 21.5}, "at 600 K": {"pure": 16.7, "with_defects": 14.7}, "with boundaries that limit free paths to 20 nm, at 300 K": {"pure": 13.3, "with_defects": 11.1}, "with boundaries that limit free paths to 100 nm, at 300 K": {"pure": 22.5, "with_defects": 16.9}, "with boundaries that limit free paths to 1000 nm, at 300 K": {"pure": 32.2, "with_defects": 23.2}}, "below_which_half_of_the_heat_is_carried_by_relaxation_times_at_300_K": {"frequency_THz": {"pure": 5.1}, "free_path_nm": {"pure": 53}}, "mean_scattering_rates_of_phonons_at_300_K_per_ns": {"2 THz": {"by_the_defects": 1.2, "by_their_mass_alone": 1.1, "by_their_bonds_alone": 0.11, "in_the_pure_crystal": 33}, "3 THz": {"by_the_defects": 9.6, "by_their_mass_alone": 9.9, "by_their_bonds_alone": 0.65, "in_the_pure_crystal": 75}, "4 THz": {"by_the_defects": 78, "by_their_mass_alone": 90, "by_their_bonds_alone": 2.3, "in_the_pure_crystal": 130}, "6 THz": {"by_the_defects": 180, "by_their_mass_alone": 160, "by_their_bonds_alone": 16, "in_the_pure_crystal": 260}, "8 THz": {"by_the_defects": 100, "by_their_mass_alone": 78, "by_their_bonds_alone": 54, "in_the_pure_crystal": 360}, "12 THz": {"by_the_defects": 120, "by_their_mass_alone": 42, "by_their_bonds_alone": 100, "in_the_pure_crystal": 350}}}, "lowest_resonance": {"frequency_THz": 4.9}, "the_guest's_neighbours": [{"to": "3 O", "distance_Å": 1.97, "stretching_constant_eV_per_Å2": 16.0}, {"to": "3 O", "distance_Å": 2.08, "stretching_constant_eV_per_Å2": 7.9}], "Al's_neighbours_in_the_pure_crystal": [{"to": "3 O", "distance_Å": 1.85, "stretching_constant_eV_per_Å2": 6.7}, {"to": "3 O", "distance_Å": 1.97, "stretching_constant_eV_per_Å2": 1.5}], "principal_stiffnesses_against_moving_that_atom_alone_eV_per_Å2": {"Sn": [31.5, 38.8, 38.8], "Al in the pure crystal": [20.3, 23.0, 23.0]}}, "HSE06": {"mean_conductivity_at_300_K_without_free_carriers_W_per_m_K": {"pure": 36.7, "1e17 per cm³": 36.7, "1e18 per cm³": 36.5, "1e19 per cm³": 35.0, "1e20 per cm³": 27.7, "1e21 per cm³": 14.4}, "defects_per_cm3_that_lower_it_by": {"a tenth": 2.6e+19, "half": 4.9e+20}, "with_1e20_defects_per_cm3": {"fall_at_300_K_percent": 25, "added_thermal_resistivity_at_300_K_m_K_per_kW": 8.8, "conductivity_at_300_K_with_part_of_the_scattering_W_per_m_K": {"the change of mass alone": 28.5, "the change of the bonds alone": 34.2}, "other_conductivities_W_per_m_K": {"across c, at 300 K": {"pure": 36.7, "with_defects": 28.0}, "along c, at 300 K": {"pure": 36.6, "with_defects": 27.1}, "at 200 K": {"pure": 71.3, "with_defects": 45.1}, "at 400 K": {"pure": 25.2, "with_defects": 20.6}, "at 600 K": {"pure": 15.9, "with_defects": 14.0}, "with boundaries that limit free paths to 20 nm, at 300 K": {"pure": 12.9, "with_defects": 10.8}, "with boundaries that limit free paths to 100 nm, at 300 K": {"pure": 21.5, "with_defects": 16.3}, "with boundaries that limit free paths to 1000 nm, at 300 K": {"pure": 30.5, "with_defects": 22.3}}, "below_which_half_of_the_heat_is_carried_by_relaxation_times_at_300_K": {"frequency_THz": {"pure": 5.1}, "free_path_nm": {"pure": 51}}, "mean_scattering_rates_of_phonons_at_300_K_per_ns": {"2 THz": {"by_the_defects": 1.2, "by_their_mass_alone": 1.2, "by_their_bonds_alone": 0.12, "in_the_pure_crystal": 35}, "3 THz": {"by_the_defects": 10, "by_their_mass_alone": 11, "by_their_bonds_alone": 0.67, "in_the_pure_crystal": 80}, "4 THz": {"by_the_defects": 83, "by_their_mass_alone": 99, "by_their_bonds_alone": 2.4, "in_the_pure_crystal": 140}, "6 THz": {"by_the_defects": 170, "by_their_mass_alone": 140, "by_their_bonds_alone": 17, "in_the_pure_crystal": 280}, "8 THz": {"by_the_defects": 100, "by_their_mass_alone": 76, "by_their_bonds_alone": 54, "in_the_pure_crystal": 380}, "12 THz": {"by_the_defects": 120, "by_their_mass_alone": 41, "by_their_bonds_alone": 100, "in_the_pure_crystal": 380}}}, "lowest_resonance": {"frequency_THz": 4.9}, "the_guest's_neighbours": [{"to": "3 O", "distance_Å": 1.96, "stretching_constant_eV_per_Å2": 15.9}, {"to": "3 O", "distance_Å": 2.07, "stretching_constant_eV_per_Å2": 7.7}], "Al's_neighbours_in_the_pure_crystal": [{"to": "3 O", "distance_Å": 1.85, "stretching_constant_eV_per_Å2": 6.4}, {"to": "3 O", "distance_Å": 1.97, "stretching_constant_eV_per_Å2": 1.4}], "principal_stiffnesses_against_moving_that_atom_alone_eV_per_Å2": {"Sn": [31.4, 38.5, 38.5], "Al in the pure crystal": [19.9, 22.7, 22.7]}}, "PBEsol": {"mean_conductivity_at_300_K_without_free_carriers_W_per_m_K": {"pure": 35.9, "1e17 per cm³": 35.9, "1e18 per cm³": 35.7, "1e19 per cm³": 34.3, "1e20 per cm³": 27.0, "1e21 per cm³": 14.0}, "defects_per_cm3_that_lower_it_by": {"a tenth": 2.6e+19, "half": 4.8e+20}, "with_1e20_defects_per_cm3": {"fall_at_300_K_percent": 25, "added_thermal_resistivity_at_300_K_m_K_per_kW": 9.2, "conductivity_at_300_K_with_part_of_the_scattering_W_per_m_K": {"the change of mass alone": 27.8, "the change of the bonds alone": 33.5}, "other_conductivities_W_per_m_K": {"across c, at 300 K": {"pure": 36.1, "with_defects": 27.5}, "along c, at 300 K": {"pure": 35.5, "with_defects": 26.1}, "at 200 K": {"pure": 69.5, "with_defects": 43.8}, "at 400 K": {"pure": 24.7, "with_defects": 20.1}, "at 600 K": {"pure": 15.6, "with_defects": 13.7}, "with boundaries that limit free paths to 20 nm, at 300 K": {"pure": 12.7, "with_defects": 10.7}, "with boundaries that limit free paths to 100 nm, at 300 K": {"pure": 21.2, "with_defects": 16.1}, "with boundaries that limit free paths to 1000 nm, at 300 K": {"pure": 29.9, "with_defects": 21.8}}, "below_which_half_of_the_heat_is_carried_by_relaxation_times_at_300_K": {"frequency_THz": {"pure": 5.0}, "free_path_nm": {"pure": 49}}, "mean_scattering_rates_of_phonons_at_300_K_per_ns": {"2 THz": {"by_the_defects": 1.4, "by_their_mass_alone": 1.3, "by_their_bonds_alone": 0.11, "in_the_pure_crystal": 36}, "3 THz": {"by_the_defects": 12, "by_their_mass_alone": 12, "by_their_bonds_alone": 0.66, "in_the_pure_crystal": 81}, "4 THz": {"by_the_defects": 120, "by_their_mass_alone": 120, "by_their_bonds_alone": 2.4, "in_the_pure_crystal": 140}, "6 THz": {"by_the_defects": 140, "by_their_mass_alone": 120, "by_their_bonds_alone": 19, "in_the_pure_crystal": 280}, "8 THz": {"by_the_defects": 95, "by_their_mass_alone": 72, "by_their_bonds_alone": 57, "in_the_pure_crystal": 360}, "12 THz": {"by_the_defects": 110, "by_their_mass_alone": 39, "by_their_bonds_alone": 93, "in_the_pure_crystal": 380}}}, "lowest_resonance": {"frequency_THz": 4.6}, "the_guest's_neighbours": [{"to": "3 O", "distance_Å": 1.97, "stretching_constant_eV_per_Å2": 14.8}, {"to": "3 O", "distance_Å": 2.09, "stretching_constant_eV_per_Å2": 7.1}], "Al's_neighbours_in_the_pure_crystal": [{"to": "3 O", "distance_Å": 1.86, "stretching_constant_eV_per_Å2": 6.4}, {"to": "3 O", "distance_Å": 1.97, "stretching_constant_eV_per_Å2": 1.6}], "principal_stiffnesses_against_moving_that_atom_alone_eV_per_Å2": {"Sn": [28.7, 35.7, 35.7], "Al in the pure crystal": [19.0, 21.7, 21.7]}}}, "agreement": "At 300 K, 1e20 of these defects per cm³ lower the mean conductivity by 25% in r²SCAN, 25% in HSE06 and 25% in PBEsol. So the methods agree closely on the added resistivity, whose largest value is 1.04 times the smallest. Beside that of the Al that it replaces, the guest's mean stiffness is 65% higher in r²SCAN, 66% higher in HSE06 and 60% higher in PBEsol. In every method the change of mass alone scatters more than that of the bonds. The lowest resonance is at 4.9 THz in r²SCAN, 4.9 THz in HSE06 and 4.6 THz in PBEsol.", "structure": {"host": {"cell_in_Å": {"r²SCAN": {"a": 4.754, "c": 12.98}, "HSE06": {"a": 4.751, "c": 12.973}, "PBEsol": {"a": 4.773, "c": 13.008}}, "sites_in_r²SCAN": [["Al", "12c", 0.0, 0.0, 0.1482], ["O", "18e", 0.3063, 0.0, 0.25]], "starting_structure": "a measured one from the Crystallography Open Database"}, "the_guest's_place_in_r²SCAN_as_fractions_of_the_cell": [0.0, 0.0, 0.143], "nearby_atoms_in_r²SCAN_in_Å_from_the_guest_with_x_along_a_and_y_in_the_plane_of_a_and_b": [["Sn", 0.0, 0.0, 0.0], ["O", 0.98, 1.5, -0.82], ["O", -1.79, 0.1, -0.82], ["O", 0.81, -1.6, -0.82], ["O", 1.51, 0.04, 1.43], ["O", -0.79, 1.28, 1.43], ["O", -0.72, -1.33, 1.43], ["Al", 0.0, 0.0, 2.79], ["Al", -2.46, 1.41, 0.55], ["Al", 0.01, -2.84, 0.55], ["Al", 2.45, 1.43, 0.55]]}, "notes": {"on all the methods": ["These values are for this defect alone, spread at random, with no clusters or precipitates. The higher concentrations may be far more than the crystal can dissolve.", "A charged defect comes with free carriers or with other defects that balance its charge, and their own scattering is left out, as is any heat that carriers conduct. For a shallow dopant, the free carriers can scatter more than the dopant does.", "The charge's pull on the ions is included only within the supercell. In 16 tests in r²SCAN, carrying it on to 11 Å by Coulomb's law typically raised the added resistivity by about 10% (from −4 to +21%), so it's probably a little low here, unless other charges screen that pull. The rates at the lowest frequencies typically rose by half, and at most nearly threefold, while some others fell. In 56 more tests it moved the lowest resonance by over 10% in about a tenth, and at most by a factor of two.", "Spin–orbit coupling is left out.", "In r²SCAN, the added resistivity at 1e20 per cm³ changes by 0.32% without the finest mesh of wavevectors, by relaxation times, and by 0.6% if the second neighbours' own force constants come from the strain alone.", "One of the pure crystal's shear moduli can be found from its long waves in two ways, which elasticity requires to agree. As speeds of sound, they differ by 7% in r²SCAN, probably from errors in the supercell's most distant force constants. ", "The pure crystal's own force constants and scattering rates were calculated once beforehand, in 304 core-hours, which the runs below leave out.", "VASP prints its BRMIX warning once in a charged cell's first, rough run, since that starts from neutral atoms' density. That one is harmless."]}, "run_times": ["r²SCAN relaxation in VASP, 2 runs (80 to 160 atoms): 183 to 561 s each on 16 vCPUs (AMD EPYC, Intel Xeon).", "r²SCAN force constants in VASP, 3 runs (80 to 160 atoms): 892 to 1,493 s each on 16 vCPUs (AMD EPYC, Intel Xeon).", "the change in the force constants, and the supercell's stability, 4 runs: 2 s each on 4 vCPUs (AMD EPYC, Intel Xeon).", "the T-matrix, and the Boltzmann equation in phono3py, 3 runs: 188 to 193 s each on 16 vCPUs (AMD EPYC, Intel Xeon).", "the scattering's phase shifts, for any resonances, 3 runs: 77 to 98 s each on 16 vCPUs (Intel Xeon).", "HSE06 relaxation in VASP (80 atoms): 642 s on 16 vCPUs (AMD EPYC).", "HSE06 force constants in VASP (80 atoms): 2,911 s on 16 vCPUs (Intel Xeon).", "PBEsol relaxation in VASP (80 atoms): 75 s on 16 vCPUs (AMD EPYC).", "PBEsol force constants in VASP (80 atoms): 429 s on 16 vCPUs (AMD EPYC)."]}